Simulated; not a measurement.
{"formula": "MgPd4Zn", "space_group": "C2/m", "property": "plasma frequency and Fermi velocity", "method": {"name": "r²SCAN", "program": "The DFT code and BoltzTraP2 26.3.1", "known_error": "In our tests on 28 metals, its plasma frequencies missed the measured ones by 13% in the median and were mostly too high, most of all in the magnets Fe and FeSn, at 1.7 and 2.6 times the measured."}, "notes": ["BoltzTraP2 interpolated the bands from 614 irreducible k-points. The sums over the Fermi surface are at 300 K, without spin–orbit coupling. The plasma frequency is Drude's, unscreened. All electrons are taken to have one mean free path λ, which isn't calculated. Correlations that make electrons heavier are left out."], "structure": {"cell": {"a": 10.668, "b": 2.943, "c": 5.852, "beta": 105.92}, "sites": [["Mg", "2a", 0, 0, 0], ["Pd", "4i", 0.3398, 0, 0.1764], ["Pd", "4i", 0.3452, 0, 0.6656], ["Zn", "2c", 0, 0, 0.5]], "relaxed_in": "r²SCAN", "starting_structure": "a calculated one from the Alexandria database"}, "values": {"plasma_frequency_eV": 6.42, "rms_fermi_velocity_1e5_m_per_s": 8.9, "resistivity_times_mean_free_path_1e-16_ohm_m2": 10.8, "lowest_plasma_frequency_eV": 5.98, "highest_plasma_frequency_eV": 6.72, "resistivity_times_mean_free_path_along_best_axis_1e-16_ohm_m2": 9.74, "resistivity_times_mean_free_path_along_worst_axis_1e-16_ohm_m2": 12.4}, "ground_state": {"method": "r²SCAN", "program": "dft", "energy_above_hull_meV_per_atom": 37, "magnetic_order": "none"}, "notes_on_the_results": {"notes": ["The plasma frequency is 6.72 eV along b, 6.55 at 3° from the normal to the bc plane and 5.98 at 3° from c, with a root mean square of 6.42. On their own k-mesh, these sums have 0.29 states per eV and atom at the Fermi level.", "The resistivity times λ is 9.74 × 10⁻¹⁶ Ω m² along b, 10.6 normal to the bc plane and 12.4 along c, with a harmonic mean of 10.8."]}, "run_times": {"this_property": ["r²SCAN single point with band energies (6 atoms, 525 k-points, bands at 239 k-points): 21 s on 4 vCPUs (AMD EPYC).", "r²SCAN single point with band energies, 2 runs (6 atoms, 525 k-points): 10 s (bands at 614 k-points) and 11 s (bands at 320 k-points) on 16 vCPUs (AMD EPYC).", "BoltzTraP2, band interpolation and Boltzmann transport, 2 runs (6 atoms, 6 bands): 11 s (239 irreducible k-points) and 13 s (614 irreducible k-points) on 4 vCPUs (AMD EPYC).", "Together these used 8.6 vCPU-minutes."]}}